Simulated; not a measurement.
{"formula": "NaLiHSiB3O8", "space_group": "P2_1/c", "property": "the elastic constants, and the bulk, shear and Young's moduli", "method": {"name": "small strains, starting from the crystal as relaxed in vdW-DF2", "program": "VASP 6.6.1", "run_in": "vdW-DF2", "as_run": ["VASP strained the relaxed crystal, in vdW-DF2."], "in_general": "The cell is strained slightly along each independent direction, its atoms are relaxed, and the elastic constants are read from the stresses, in the ground state's own method and magnetic order. The moduli are Hill's means for a dense polycrystal at 0 K. They say how a perfect crystal gives at first, and nothing of when it yields or breaks. Our DFT code, VASP or ABINIT gives the forces and stresses, and our own scripts fit the constants to them. Outside our DFT code they also relax the atoms, and they correct VASP's stress for its cutoff."}, "notes": ["VASP strained the relaxed crystal, in vdW-DF2."], "structure": {"cell": {"a": 6.841, "b": 13.964, "c": 7.783, "beta": 124.16}, "sites": [["Na", "4e", 0.0317, 0.0075, 0.2458], ["Li", "4e", 0.4621, 0.2002, 0.128], ["H", "4e", 0.3186, 0.6156, 0.0566], ["Si", "4e", 0.0372, 0.748, 0.7034], ["B", "4e", 0.2387, 0.1508, 0.6893], ["B", "4e", 0.3125, 0.6503, 0.5793], ["B", "4e", 0.4695, 0.0045, 0.7185], ["O", "4e", 0.0357, 0.1533, 0.7141], ["O", "4e", 0.1185, 0.6578, 0.3566], ["O", "4e", 0.1924, 0.2214, 0.5257], ["O", "4e", 0.2543, 0.05, 0.6238], ["O", "4e", 0.2695, 0.7165, 0.7053], ["O", "4e", 0.3139, 0.546, 0.6436], ["O", "4e", 0.4596, 0.1729, 0.8861], ["O", "4e", 0.4739, 0.5924, 0.1696]], "relaxed_in": "vdW-DF2", "starting_structure": "a measured one from the Crystallography Open Database"}, "values": {"bulk_modulus_in_GPa": 60, "shear_modulus_in_GPa": 37, "Young's_modulus_in_GPa": 91}, "notes_on_the_results": {"notes": ["Elastic constants in GPa (atoms relaxed under strains of about 1%, x along a and y in the plane of a and b): C₁₁ = 128, C₁₂ = 30.7, C₁₃ = 17.2, C₂₂ = 108, C₂₃ = 41.3, C₃₃ = 130, C₄₄ = 32.2, C₅₅ = 43.0, C₆₆ = 29.2, C₁₅ = 5.3, C₂₅ = 3.6, C₃₅ = 15.9, C₄₆ = 11.2.", "A polycrystal, by Hill's mean: bulk modulus 59.6 GPa, shear modulus 36.7 GPa, Young's modulus 91.4 GPa, Poisson's ratio 0.24."]}, "run_times": {"this_calculation": ["The learned potential PET-OMat, finite-difference Hessian to precondition DFT's relaxation, 9 runs (60 atoms): 18 to 55 s each on 4 vCPUs (AMD EPYC), summing to 6.1 min.", "VASP, vdW-DF2 relaxation in a fixed cell for the elastic constants, 9 runs (60 atoms, 40 k-points): from 8.6 min (2 steps) to 45 min (4 steps) on 32 vCPUs (AMD EPYC), summing to 4.1 h.", "Together these used 131 vCPU-hours."]}}